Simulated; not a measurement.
{"formula": "MgNiCu2", "space_group": "I4/mmm", "property": "orbital make-up of the electronic states", "method": {"name": "r²SCAN, with Löwdin's projections of the states", "program": "our DFT code", "known_error": "In our tests on 61 crystals, our DFT code and VASP agreed within 0.05 eV on a centre and 1 point on a share nine times in ten, but another choice of orbitals often changes a share by 10 to 60% of itself, and typically moves a centre by 0.1 eV, or by 0.3 for an early metal's d and 0.7 for a metal's p."}, "notes": ["Our DFT code projects the states on free atoms' orbitals, made orthogonal by Löwdin's method, and our own script averages over energy, so counts and shares are approximate.", "A shell's centre is the mean energy of the middle 80% of its filled states, over all its element's atoms, and its marks are the means around their 10% and 90% points. Its count includes its share of the bonds, so a formally empty shell has one too.", "Energies are from the Fermi level, and states are counted down to −12 eV. A shell may have gaps between its marks, so its centre is a mean and needn't be a level. Weight in a distant band can pull a mark far out, and the centre too.", "Densities of states are of both spins, and are converged to about 5%, except beside narrow peaks and in dips. Those at the Fermi level are averaged over about 0.1 eV, so beside a steep edge they take in its tail."], "caution": "Some of these results are doubtful; see the notes after them.", "values": {"filled_shells": {"Ni 3d": {"electrons_per_atom": 9.1, "centre_eV": -1.34, "lower_mark_eV": -3.2, "upper_mark_eV": -0.6}, "Cu 3d": {"electrons_per_atom": 9.8, "centre_eV": -3.09, "lower_mark_eV": -4.1, "upper_mark_eV": -1.8}}, "states_at_the_fermi_level_per_eV_per_atom": 0.4, "mean_states_per_eV_per_atom_in_ranges_from_the_fermi_level": {"−1.5 to 0 eV": 1.4, "−0.3 to 0 eV": 0.44, "0 to 0.3 eV": 0.37, "0 to 1.5 eV": 0.33}, "shares_at_the_fermi_level_percent": {"Ni 3d": 38, "Cu 3d": 12, "the rest": 50}, "states_at_the_fermi_level_per_eV_per_atom_of_its_element": {"Ni 3d": 0.6, "Cu 3d": 0.095}}, "structure": {"cell": {"a": 3.682, "c": 7.361}, "sites": [["Mg", "2a", 0, 0, 0], ["Ni", "2b", 0, 0, 0.5], ["Cu", "4d", 0, 0.5, 0.25]], "relaxed_in": "r²SCAN", "starting_structure": "a calculated one from the Alexandria database"}, "ground_state": {"method": "r²SCAN", "program": "our DFT code", "energy_above_hull_meV_per_atom": 99, "magnetic_order": "none"}, "notes_on_the_results": {"notes": ["Within 1.5 eV of the Fermi level the density of states, per eV and atom and averaged over about 0.1 eV, is highest (2.69) at −1.00 eV. It stays above half of that from −1.38 to −0.63 eV. Within 1.5 eV of the Fermi level it is lowest (0.28) at the upper end of that range.", "The rest of the states lies in shells that aren't named, such as most elements' outer s, or in no orbital, as between the atoms. At the Fermi level it is so large that the named shells are a poor description. Most metals' empty p shells aren't projected on, so their neighbours' counts and shares take in part of that weight.", "The remaining notes are on the crystal's structure and ground state.", "Another structure of this formula, one built by analogy in space group P4/mmm, lies 46 meV per atom below the crystal."]}, "run_times": {"this_property": ["Our DFT code, r²SCAN single point with density of states (4 atoms, 11×11×11 k-mesh, 20×20×20 k-mesh for the density of states): 50 s on 4 vCPUs (Intel Xeon)."]}}